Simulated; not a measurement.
{"formula": "RbAuBr6", "space_group": "P-1", "property": "Mössbauer parameters", "of": {"nucleus": "197Au"}, "method": {"name": "r²SCAN+rVV10", "program": "dft", "known_error": "Those of linear gold(I) were 11 to 38% too small, and those of square-planar gold(III) up to 1.9 mm/s off, most of all where the measured one is near zero."}, "notes": ["Spin–orbit coupling is left out, which can move the gradients at and beside Au. In our tests it moved some heavy elements' by next to nothing, and Bi's in Bi₂Se₃ by over half.", "Where the asymmetry is near 1, the signs and Vzz's axis say little.", "The remaining notes are on the crystal's structure and ground state.", "In our tests on compounds of Rh, Ir, Pd, Pt or Au with oxygen or a halogen, the gap in r²SCAN+rVV10 was typically 30 to 50% narrower than HSE06's, which may itself be too wide."], "structure": {"cell": {"a": 5.228, "b": 7.036, "c": 7.678, "alpha": 99.34, "beta": 94.42, "gamma": 107.73}, "sites": [["Rb", "1a", 0, 0, 0], ["Au", "1f", 0.5, 0, 0.5], ["Br", "2i", 0.2057, 0.5699, 0.1041], ["Br", "2i", 0.2793, 0.2366, 0.6384], ["Br", "2i", 0.3891, 0.7965, 0.7301]], "relaxed_in": "r²SCAN+rVV10", "starting_structure": "a guess, made by putting other elements into another crystal's structure, and relaxing or resizing it with learned potentials"}, "values": {"sites": {"Au": {"isomer_shift_mm_per_s": null, "quadrupole_splitting_mm_per_s": 0.7, "Vzz_1e21_V_per_m2": 5.76, "asymmetry": 0.97}}}, "ground_state": {"method": "r²SCAN+rVV10", "program": "dft", "energy_above_hull_meV_per_atom": 7, "magnetic_order": "none"}, "notes_on_the_results": {"notes": ["The parameters are for atoms at rest. Velocities are for the γ ray of 77.3 keV. The splitting has the sign of eQVzz, for the ground level's tabulated quadrupole moment Q of +547 mb (Stone, IAEA, INDC(NDS)-0833, 2021).", "At Au the isomer shift comes out as +0.69 mm/s.", "At Au the asymmetry is so near 1 that the quadrupole splitting and Vzz have no sign.", "By Löwdin's projections in the DFT code, Au's d orbitals hold 9.36 electrons, and dxy + dx²−y² − (dxz + dyz)/2 − dz² is +0.25, with z along the axis of Vzz. These counts move charge from anions to cations, so they compare only between sites with like neighbours, and to about 0.03 electron. A positive imbalance makes Vzz more positive, but uneven p orbitals, which aren't counted, often outweigh it.", "The isomer shift is against a source in Pt, from the density at the nucleus by a straight line that is fitted to the measured shifts of 12 sites. It misses those by nearly a fifth of their range, so the shift isn't given as a value."]}, "run_times": {"this_property": ["r²SCAN+rVV10 single point with electric field gradients (8 atoms, 160 k-points): 37 s on 4 vCPUs (Intel Xeon).", "r²SCAN+rVV10 single point (8 atoms, 160 k-points): 19 s on 16 vCPUs (Intel Xeon).", "Together these used 7.5 vCPU-minutes."]}}